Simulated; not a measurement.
{"material": "amorphous SiO₂/largely crystalline HfO₂ with an oxide layer of 75% Eu and 25% Pr", "family": "dipole layers between amorphous silica and largely crystalline hafnia", "design": {"dopant": "Eu", "codopant": "Pr", "share": 25}, "added_cations_1e14_per_cm2": {"Eu": 5.44, "Pr": 1.81}, "method": "Learned potentials made this structure. NEP89 quenched the two films, and PET-MAD relaxed them, and then, with every mass set to 25 u, melted the middle of the stack at 5000 K, held it at 3200 K for 4.5 ps, cooled it to 1400 K in 9 ps and then to 100 K, and relaxed it. r²SCAN in VASP at 420 eV (PAW, Γ point, dipole correction) then relaxed it for up to 12 steps, towards 0.12 eV/Å. Atoms tagged 0 stayed where the potentials put them, and those tagged 2 moved as one body. A threshold shift is the vacuum step of a blank, which is the same stack with a layer of HfO₂, less this stack's. The learned potential is poor for open 4f shells, so it melted Y in place of Eu, and only the DFT relaxation tells the two apart. There Eu is trivalent, with its 4f electrons held in the core, so their levels are left out of the gap. The learned potential is poor for open 4f shells, so it melted La in place of Pr, and only the DFT relaxation tells the two apart. There Pr is trivalent, with its 4f electrons held in the core, so their levels are left out of the gap. Our DFT code has no PAW file of Eu, Gd or Yb with 4f in the core, so VASP calculated these cells. The undoped ones are our DFT code's.", "check_against_measurements": "This method missed its check: for six elements, differences between mean shifts were 0.32 V off, where 0.25 was allowed and predicting no change gives 0.44. That supports a large change's direction, and not its size. The other quantities are unchecked. No measured shift was compared for Eu. No measured shift was compared for Pr.", "limits": "There is no silicon channel, gate metal or fixed charge, and the layer was put at the interface by hand. The potentials have no explicit long-range electrostatics. PET-MAD's energies favour large dipoles more than r²SCAN's do, so it probably exaggerates differences between layers. The slab's free faces can set its gap. The melt's height is fixed by an assumed volume for each oxide, which the added thickness mostly repeats.", "note": "This is one small glass. Its step scatters from glass to glass by 0.6 to 1.2 V, depending on the layer, so only the mean of many is a prediction. A state's shares are of its weight inside VASP's PAW spheres, and another division would give other shares.", "caution": "Some of these results are doubtful; see the notes after them.", "zero_of_the_shifts": "The blank only adds HfO₂ to HfO₂, which should shift nothing, yet its vacuum step lies 0.26 ± 0.05 V from that of the stack with no layer, for an unknown cause. So the zero of these shifts is unsure by about that much, and those from the blank were mostly more negative than the measured ones.", "threshold_shift_of_all_cells_V": {"mean": -0.383, "standard_error": 0.066, "cells": 128, "mean_from_the_stack_with_no_layer": -0.118}, "r2SCAN": {"vacuum_step_hafnia_less_silica_eV": -1.111, "slab_gap_eV": 4.005, "highest_filled_state_shares": {"Si": 0.0, "O": 0.87, "Hf": 0.02, "Eu": 0.1, "Pr": 0.0}, "lowest_empty_state_shares": {"Si": 0.0, "O": 0.14, "Hf": 0.86, "Eu": 0.0, "Pr": 0.0}, "threshold_shift_V": -0.433, "largest_force_left_eV_per_angstrom": 0.275, "dopants": {"Eu": {"effective_coordination_number": 5.17, "oxygen_bond_angstrom": 2.278, "share_of_its_oxygens_on_Si": 0.36, "share_of_its_oxygens_on_Hf": 0.64}, "Pr": {"effective_coordination_number": 4.6, "oxygen_bond_angstrom": 2.381, "share_of_its_oxygens_on_Si": 0.3, "share_of_its_oxygens_on_Hf": 0.8}}, "Si_O_Si_bridges": 43, "oxygens_on_one_Si": 10, "O_O_bonds": 0}, "structure_from_the_learned_potentials": {"cell_angstrom": [10.5, 10.5, 29.0], "elements": "Si O Si Si Si O O O O Si O O Si O O O O O Si O O Si O O Si Si O Si O Si O O O O Si O O Si O Si O O O Si Si O Si Si Si O Si O O O Si O O O O O O O O Si O O O O O Si O O Hf O Hf O O O O O O Hf O O O Hf Hf O Hf O O Hf Hf Hf O O Hf O Hf O O Hf Hf Hf O Hf O O O Hf O O Hf Hf Hf O O O O O O Hf O O Hf O O O O O O O O O O Hf O O Hf Hf O O O O O Eu O O Pr Eu Eu Eu O O O Eu O O Pr O O Eu O O", "tags": "00001001110001000001110011011001110110111000011011000011100110111100100022121212221221212222211121112112212222112212212112211122222111111211111111111111111111111111", "positions_angstrom": [[8.664, 9.329, 6.111], [10.185, 8.838, 6.05], [7.684, 6.596, 5.964], [7.259, 2.282, 8.39], [7.928, 8.398, 11.409], [2.057, 10.131, 6.032], [5.978, 1.662, 7.596], [2.494, 5.544, 11.382], [3.899, 7.717, 11.874], [2.765, 2.361, 8.982], [9.453, 3.037, 5.117], [3.985, 9.291, 7.507], [4.941, 5.082, 6.137], [10.252, 0.757, 10.502], [10.035, 4.465, 7.366], [1.264, 8.725, 8.095], [8.048, 9.364, 7.631], [1.68, 3.224, 8.163], [7.469, 8.053, 8.43], [5.027, 10.098, 12.682], [3.248, 7.645, 9.314], [1.28, 0.632, 11.028], [6.226, 5.941, 5.621], [8.746, 0.332, 5.5], [5.185, 4.424, 9.129], [4.015, 6.064, 11.614], [8.416, 2.32, 7.274], [8.713, 1.0, 10.983], [4.074, 3.248, 9.304], [5.539, 1.998, 6.05], [4.389, 0.881, 5.78], [10.479, 5.601, 12.237], [0.858, 7.371, 10.409], [7.842, 1.469, 9.677], [3.386, 0.126, 6.821], [2.234, 1.838, 10.434], [0.489, 4.876, 9.805], [2.026, 5.938, 5.984], [8.049, 10.026, 11.491], [5.032, 8.88, 11.652], [6.658, 3.706, 9.01], [6.88, 1.986, 5.127], [7.811, 8.13, 5.362], [4.512, 8.522, 8.808], [0.859, 4.606, 8.28], [5.818, 2.244, 12.714], [9.915, 3.239, 16.694], [1.22, 8.806, 6.474], [0.95, 5.86, 11.001], [4.988, 5.454, 10.406], [9.922, 4.499, 5.737], [8.8, 5.603, 5.342], [1.813, 5.718, 7.585], [5.887, 7.891, 8.289], [9.282, 6.245, 13.164], [9.929, 4.843, 16.566], [6.422, 8.056, 11.876], [4.932, 5.23, 7.74], [3.539, 5.602, 5.519], [1.9, 9.739, 10.439], [8.576, 1.782, 12.354], [0.9, 5.006, 5.221], [4.936, 9.416, 10.11], [1.791, 8.374, 9.566], [8.117, 7.959, 9.879], [8.008, 5.324, 13.403], [4.967, 3.49, 5.826], [1.839, 7.519, 5.731], [1.488, 0.787, 12.617], [8.409, 1.913, 5.703], [7.998, 6.759, 7.578], [3.024, 1.074, 8.065], [6.166, 5.228, 22.357], [7.278, 3.478, 22.067], [4.552, 10.398, 19.771], [9.999, 10.475, 21.869], [3.076, 6.676, 18.593], [7.608, 1.729, 23.881], [3.268, 10.401, 18.113], [4.799, 1.725, 23.833], [9.998, 3.471, 21.865], [3.502, 10.475, 23.456], [3.173, 1.934, 16.738], [2.029, 10.474, 22.064], [7.279, 10.48, 22.067], [4.67, 7.057, 19.709], [0.914, 1.725, 22.346], [5.463, 5.18, 20.197], [0.916, 8.725, 22.349], [2.357, 8.726, 23.879], [2.357, 1.728, 23.872], [8.754, 3.475, 23.454], [0.916, 5.224, 22.347], [9.834, 3.508, 19.82], [8.247, 7.71, 16.968], [5.885, 0.885, 15.324], [6.167, 8.729, 22.355], [8.685, 5.189, 19.405], [9.791, 6.917, 19.788], [2.905, 5.257, 16.107], [4.75, 10.478, 21.873], [7.18, 1.648, 18.399], [4.148, 3.707, 16.296], [8.753, 10.477, 23.456], [7.61, 5.226, 23.883], [9.833, 10.496, 19.669], [10.051, 1.726, 23.825], [4.8, 5.226, 23.832], [2.028, 6.975, 22.065], [6.163, 1.728, 22.356], [9.678, 9.647, 15.027], [10.474, 2.247, 15.596], [3.502, 6.974, 23.457], [3.5, 3.475, 23.456], [10.036, 7.994, 15.975], [9.996, 6.974, 21.865], [4.8, 8.725, 23.829], [3.43, 1.644, 19.977], [2.357, 5.225, 23.878], [3.485, 8.749, 20.058], [0.663, 1.762, 20.231], [8.756, 6.975, 23.457], [7.61, 8.731, 23.882], [8.405, 2.916, 17.293], [4.658, 3.361, 19.72], [3.997, 3.165, 14.434], [4.749, 6.976, 21.872], [10.052, 5.223, 23.822], [4.749, 3.475, 21.874], [2.029, 3.477, 22.06], [10.052, 8.72, 23.825], [8.389, 0.01, 18.151], [0.575, 8.741, 20.221], [5.996, 8.81, 20.174], [3.016, 0.127, 14.746], [7.165, 8.784, 18.331], [0.659, 5.192, 20.164], [7.278, 6.979, 22.072], [4.347, 0.08, 16.244], [2.097, 1.675, 18.468], [0.688, 0.128, 18.21], [5.848, 10.486, 18.084], [3.078, 3.759, 18.543], [8.607, 8.547, 19.714], [10.024, 6.726, 14.519], [1.558, 5.272, 17.843], [5.865, 4.693, 15.718], [0.228, 7.132, 18.043], [3.342, 7.275, 14.965], [1.959, 8.635, 18.433], [0.813, 0.466, 14.763], [6.99, 0.665, 13.448], [6.041, 7.067, 18.244], [0.448, 3.116, 18.058], [8.936, 7.662, 12.379], [6.085, 4.225, 13.583], [8.622, 1.879, 19.827], [5.704, 3.143, 17.975], [7.474, 5.37, 17.205], [4.571, 8.611, 16.084], [5.988, 1.706, 20.163], [3.782, 1.471, 13.154], [1.542, 8.351, 16.087], [4.558, 5.628, 13.049]]}, "structure_after_r2SCAN": {"cell_angstrom": [10.5, 10.5, 29.0], "elements": "Si O Si Si Si O O O O Si O O Si O O O O O Si O O Si O O Si Si O Si O Si O O O O Si O O Si O Si O O O Si Si O Si Si Si O Si O O O Si O O O O O O O O Si O O O O O Si O O Hf O Hf O O O O O O Hf O O O Hf Hf O Hf O O Hf Hf Hf O O Hf O Hf O O Hf Hf Hf O Hf O O O Hf O O Hf Hf Hf O O O O O O Hf O O Hf O O O O O O O O O O Hf O O Hf Hf O O O O O Eu O O Pr Eu Eu Eu O O O Eu O O Pr O O Eu O O", "tags": "00001001110001000001110011011001110110111000011011000011100110111100100022121212221221212222211121112112212222112212212112211122222111111211111111111111111111111111", "positions_angstrom": [[8.664, 9.329, 6.111], [10.185, 8.838, 6.05], [7.684, 6.596, 5.964], [7.259, 2.282, 8.39], [7.972, 8.388, 11.381], [2.057, 10.131, 6.032], [5.978, 1.662, 7.596], [2.522, 5.531, 11.353], [3.912, 7.732, 11.852], [2.766, 2.36, 8.984], [9.453, 3.037, 5.117], [3.985, 9.291, 7.507], [4.941, 5.082, 6.137], [10.251, 0.761, 10.42], [10.035, 4.465, 7.366], [1.264, 8.725, 8.095], [8.048, 9.364, 7.631], [1.68, 3.224, 8.163], [7.469, 8.053, 8.43], [5.117, 10.046, 12.702], [3.255, 7.634, 9.307], [1.256, 0.617, 10.998], [6.226, 5.941, 5.621], [8.746, 0.332, 5.5], [5.19, 4.422, 9.126], [4.028, 6.074, 11.608], [8.416, 2.32, 7.274], [8.721, 0.992, 10.942], [4.076, 3.248, 9.303], [5.539, 1.998, 6.05], [4.389, 0.881, 5.78], [10.512, 5.565, 12.216], [0.88, 7.364, 10.415], [7.808, 1.433, 9.656], [3.386, 0.126, 6.821], [2.25, 1.828, 10.443], [0.491, 4.875, 9.799], [2.026, 5.938, 5.984], [8.098, 10.008, 11.46], [5.082, 8.869, 11.639], [6.662, 3.707, 9.0], [6.88, 1.986, 5.127], [7.811, 8.13, 5.362], [4.512, 8.522, 8.808], [0.859, 4.606, 8.28], [5.889, 2.161, 12.634], [9.888, 3.246, 16.557], [1.22, 8.806, 6.474], [0.974, 5.849, 10.987], [5.012, 5.439, 10.42], [9.922, 4.499, 5.737], [8.8, 5.603, 5.342], [1.813, 5.718, 7.585], [5.887, 7.891, 8.289], [9.332, 6.242, 13.12], [9.894, 4.852, 16.422], [6.458, 8.014, 11.808], [4.932, 5.23, 7.74], [3.539, 5.602, 5.519], [1.911, 9.741, 10.41], [8.611, 1.808, 12.291], [0.9, 5.006, 5.221], [4.937, 9.428, 10.106], [1.798, 8.369, 9.561], [8.158, 7.952, 9.852], [8.055, 5.334, 13.345], [4.967, 3.49, 5.826], [1.839, 7.519, 5.731], [1.431, 0.719, 12.586], [8.409, 1.913, 5.703], [7.998, 6.759, 7.578], [3.024, 1.074, 8.065], [6.2, 5.242, 22.2], [7.311, 3.492, 21.909], [4.595, 10.424, 19.645], [10.033, 10.49, 21.712], [3.131, 6.648, 18.492], [7.642, 1.743, 23.723], [3.308, 10.48, 17.995], [4.833, 1.74, 23.675], [10.032, 3.485, 21.707], [3.535, 10.489, 23.298], [3.134, 1.97, 16.582], [2.063, 10.489, 21.906], [7.313, 10.494, 21.91], [4.723, 7.058, 19.575], [0.948, 1.739, 22.188], [5.497, 5.18, 20.054], [0.95, 8.739, 22.191], [2.391, 8.74, 23.721], [2.39, 1.742, 23.714], [8.787, 3.49, 23.296], [0.95, 5.238, 22.19], [9.852, 3.524, 19.681], [8.252, 7.715, 16.832], [6.014, 0.998, 15.421], [6.2, 8.744, 22.198], [8.723, 5.204, 19.256], [9.826, 6.928, 19.651], [3.041, 5.317, 15.957], [4.784, 10.492, 21.715], [7.19, 1.65, 18.243], [4.208, 3.706, 16.155], [8.787, 10.492, 23.298], [7.644, 5.241, 23.725], [9.862, 10.524, 19.515], [10.085, 1.74, 23.668], [4.834, 5.241, 23.674], [2.062, 6.989, 21.907], [6.197, 1.743, 22.199], [9.619, 9.644, 14.985], [10.431, 2.266, 15.446], [3.536, 6.989, 23.299], [3.533, 3.489, 23.298], [10.045, 7.989, 15.89], [10.03, 6.988, 21.708], [4.834, 8.739, 23.671], [3.469, 1.662, 19.855], [2.39, 5.239, 23.72], [3.558, 8.764, 19.908], [0.698, 1.782, 20.082], [8.79, 6.99, 23.299], [7.644, 8.746, 23.725], [8.38, 2.935, 17.154], [4.679, 3.367, 19.588], [4.058, 3.155, 14.309], [4.782, 6.99, 21.715], [10.085, 5.238, 23.664], [4.782, 3.49, 21.716], [2.062, 3.491, 21.903], [10.086, 8.735, 23.667], [8.404, 0.012, 18.042], [0.601, 8.768, 20.076], [6.045, 8.823, 20.038], [3.159, 0.119, 14.636], [7.19, 8.789, 18.209], [0.671, 5.214, 20.026], [7.312, 6.993, 21.915], [4.412, 0.148, 16.182], [2.13, 1.717, 18.354], [0.698, 0.175, 18.046], [5.879, 10.485, 17.984], [3.081, 3.744, 18.427], [8.644, 8.533, 19.559], [10.084, 6.728, 14.458], [1.569, 5.268, 17.649], [5.934, 4.647, 15.624], [0.232, 7.169, 17.882], [3.44, 7.344, 14.843], [2.018, 8.652, 18.279], [0.887, 0.411, 14.801], [7.115, 0.636, 13.52], [6.099, 7.059, 18.135], [0.433, 3.116, 17.91], [8.991, 7.657, 12.339], [6.144, 4.204, 13.461], [8.658, 1.906, 19.653], [5.683, 3.111, 17.844], [7.52, 5.402, 17.092], [4.656, 8.686, 16.046], [6.027, 1.727, 20.024], [3.791, 1.464, 12.967], [1.564, 8.43, 15.883], [4.555, 5.686, 13.062]]}, "notes_on_the_results": {"known_limit": "Where our DFT code holds a lanthanide's 4f shell in the core, it uses pslibrary's PAW files with an added f projector. That projector was set by agreement with VASP, so a repeat in VASP isn't wholly independent. "}, "run_times": ["melt and quench of 2 cells with the learned potential PET-MAD, 64 runs (164 atoms): 2,054 to 5,279 s each on 4 vCPUs (AMD EPYC, Intel Xeon).", "r²SCAN relaxation in VASP, 128 runs (164 atoms): 1,186 to 5,922 s each on 16 vCPUs (AMD EPYC, Intel Xeon).", "HSE06 single point in VASP, 4 runs (164 atoms): 1,214 to 2,394 s each on 16 vCPUs (AMD EPYC)."]}